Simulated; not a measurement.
{"formula": "Dy5Ge3C", "space_group": "P6_3/mcm", "property": "Bader charges", "method": {"name": "r²SCAN, with Bader's analysis of the density", "program": "our DFT code", "known_error": "In our tests on ten compounds of lanthanides with 4f in the core, our DFT code's charge on the lanthanide was 0.03 to 0.08 e higher than VASP's, and no other element's differed by more."}, "notes": ["Sites are numbered by element in the order of the structure's list, and are given only where an element's atoms differ by 0.05 e or more.", "A Bader charge is not an oxidation state: in a salt it's usually smaller, and in an alloy it also counts how the atoms share the space.", "Our own script averages the atoms' charges, and gives any maximum of the density on a bond between two like atoms of a non-metal or metalloid to those atoms.", "Electrons between the atoms, as in an electride, count as an atom's unless the density has a maximum there.", "The remaining notes are on the crystal's structure and ground state.", "Dy is calculated as trivalent, with its 4f electrons held in the core, so their moment and levels are left out. Its PAW file is pslibrary's, regenerated with an added f projector that was set by agreement with VASP."], "values": {"mean_charges_e": {"Dy": 1.53, "Ge": -1.88, "C": -2.03}, "charges_of_unlike_sites_e": {"Dy1": 1.44, "Dy2": 1.59}, "mean_basin_volumes_Å3": {"Dy": 17.5, "Ge": 32.0, "C": 17.0}}, "structure": {"cell": {"a": 8.452, "c": 6.493}, "sites": [["Dy", "4d", "1/3", "2/3", 0], ["Dy", "6g", 0.2204, 0, 0.25], ["Ge", "6g", 0.5894, 0, 0.25], ["C", "2b", 0, 0, 0]], "relaxed_in": "r²SCAN", "starting_structure": "a calculated one from the Materials Project"}, "ground_state": {"method": "r²SCAN", "program": "our DFT code", "energy_above_hull_meV_per_atom": 29, "magnetic_order_without_4f_moments": "none"}, "run_times": {"this_property": ["Our DFT code, r²SCAN single point with Bader charges (18 atoms, 288 k-points): 20 s on 16 vCPUs (AMD EPYC)."]}}